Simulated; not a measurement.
{"formula": "Cs2SnI4", "space_group": "I4/mmm", "property": "relaxed structure and formation energy", "method": {"name": "r²SCAN+rVV10", "program": "our DFT code"}, "notes": ["A learned potential took the relaxation's first steps, and DFT finished it. No distortion of lower symmetry was looked for, except any that an order of spins or orbitals brings, so the crystal may be unstable against one.", "The values with spin–orbit coupling rest on a further run, with no atom moved. All the others leave it out. In our tests on six compounds, our DFT code and VASP differed by 0.01 eV per atom on average in the coupling's effect on the formation energy.", "The hull is built from a list of measured and predicted phases of these elements, in the same method. Most of those were relaxed by a learned potential and then loosely by DFT, which in a few left the potential's cell as it was.", "A label such as I1 counts that element's sites, in the structure's order.", "The formation energy is relative to bcc Cs, grey Sn and solid I₂.", "Our list of phases has no other structure of this formula, so none was compared.", "With spin–orbit coupling a gap in r²SCAN+rVV10 is usually too narrow, so it needn't be nearer the real one than the gap without."], "caution": "Some of these results are doubtful; see the notes after them.", "values": {"formation_energy_eV_per_atom": -1.247, "energy_above_hull_meV_per_atom": 32, "cohesive_energy_eV_per_atom": 2.8, "band_gap_eV": 0.94, "gap_is_direct": true, "least_direct_gap_eV": 0.94, "density_g_per_cm3": 4.17, "volume_Å3_per_atom": 50.8, "magnetic_order": "none", "formation_energy_with_spin_orbit_eV_per_atom": -1.231, "band_gap_with_spin_orbit_eV": 0.72, "least_direct_gap_with_spin_orbit_eV": 0.72, "dimensions_of_bonding": 3, "is_polar": false, "nearest_neighbours_Å": {"Sn–I": 3.05, "Cs–I": 3.76}, "neighbours": {"Cs": "9 I (1 at 3.76, 4 at 4.03 and 4 at 4.35 Å)", "Sn": "6 I (4 at 3.05 and 2 at 3.15 Å) [SnI₆ octahedron]", "I1": "2 Sn at 3.05 Å (180° apart) and 4 Cs at 4.03 Å", "I2": "1 Sn at 3.15 Å and 5 Cs (1 at 3.76 and 4 at 4.35 Å)"}, "lowest_mixture_of_other_formulas": [{"formula": "CsSnI3", "space_group": "Pnma", "share_of_atoms": 0.714, "formation_energy_eV_per_atom": -1.071, "structure_is_from": "the Materials Project"}, {"formula": "CsI", "space_group": "Pm-3m", "share_of_atoms": 0.286, "formation_energy_eV_per_atom": -1.802, "structure_is_from": "the Materials Project"}], "energy_above_that_mixture_meV_per_atom": 32}, "structure": {"cell": {"a": 6.101, "c": 19.106}, "sites": [["Cs", "4e", 0, 0, 0.3621], ["Sn", "2a", 0, 0, 0], ["I", "4c", 0, 0.5, 0], ["I", "4e", 0, 0, 0.1651]], "relaxed_in": "r²SCAN+rVV10", "before_relaxation": {"source": "a calculated one from the Open Quantum Materials Database", "space_group": "I4/mmm", "cell": {"a": 6.231, "c": 19.425}, "sites": [["Cs", "4e", 0, 0, 0.3612], ["Sn", "2a", 0, 0, 0], ["I", "4c", 0, 0.5, 0], ["I", "4e", 0, 0, 0.1644]]}}, "notes_on_the_results": {"notes": ["Through its 6 I, Sn shares corners with 4 Sn (Sn–I–Sn 180°). That count leaves out Cs.", "The relaxed crystal is itself among the listed phases, one from OQMD.", "No moments survive from a start with parallel spins.", "The band gap is direct, at the zone-boundary point k = (0.5, 0.5, 0). Here k is in the reciprocal axes of the conventional cell.", "At its size, the gap in r²SCAN+rVV10 is typically 20 to 40% too narrow, by our tests, and can be under half the real one."], "on_the_method": {"known_error": "On compounds with a large volume per atom in our tests, it missed measured formation enthalpies by 0.06 eV per atom and volumes by 1.7% on average. Its competing phases and elements may have used any of our builds. Put on one zero, their energies agreed within 0.13 meV per atom in nine of ten, but about one magnetic run in fifty ended in another state."}}, "run_times": {"relaxation_and_ground_state": ["The learned potential PET-MAD, first guess at the structure, which DFT may not use (7 atoms): 11 s on 4 vCPUs (AMD EPYC).", "Our DFT code, r²SCAN+rVV10 single point, 2 runs (7 atoms): 8 s (25 k-points) and 12 s (32 k-points, spin-polarised) on 4 vCPUs (Intel Xeon).", "Our DFT code, r²SCAN+rVV10 relaxation, 2 runs (7 atoms): 28 s (32 k-points, 6 steps) and 28 s (75 k-points, 5 steps) on 4 vCPUs (Intel Xeon).", "Our DFT code, r²SCAN+rVV10 relaxation (7 atoms, 147 k-points, 5 steps): 12 s on 16 vCPUs (Intel Xeon).", "Our DFT code, r²SCAN+rVV10 single point with band energies, 4 runs (7 atoms, 32 k-points): from 11 s (bands at 7 k-points) to 28 s (bands at 41 k-points) on 4 vCPUs (Intel Xeon), summing to 68 s.", "Our DFT code, r²SCAN+rVV10+SOC single point with band energies, 2 runs (7 atoms, 25 k-points): 4 s (bands at 6 k-points) and 12 s (with a search for the band edges over many further k-points) on 16 vCPUs.", "Together these used 18 vCPU-minutes."]}}